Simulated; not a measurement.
{"formula": "NdPaO4", "space_group": "R-3m", "property": "effective masses", "method": {"name": "r²SCAN without spin–orbit coupling or phonons, as the bare bands' conductivity masses, averaged over each edge's carriers at 300 K", "program": "Our DFT code and BoltzTraP2 26.3.1"}, "notes": ["A carrier's mass is the harmonic mean over directions.", "The distance to the next band is the least at one k-point, among the states within 0.1 eV of the edge.", "Real 4f levels, which are left out, can lie within the gap, and then take the place of a band edge.", "In reality an actinide's 5f bands are much changed by spin–orbit coupling and by correlation, which are left out, so the figures for any edge that is made of them are only a rough guide.", "Coordinates of k are in the reciprocal axes of the conventional cell.", "The remaining notes are on the crystal's structure and ground state.", "Few compounds of Pa have been made, so a missing competing phase is likelier than usual.", "Nd is calculated as trivalent, with its 4f electrons held in the core, so their moment and levels are left out. Its PAW file is pslibrary's, regenerated with an added f projector that was set by agreement with VASP.", "Where empty 5f levels set the gap, that in r²SCAN can be far narrower than a hybrid functional's, and we haven't tested it against measurement.", "With spin–orbit coupling a gap in r²SCAN is usually too narrow, so it needn't be nearer the real one than the gap without.", "The ground state's values with spin–orbit coupling are our DFT code's without it, plus the changes that VASP finds in r²SCAN, since our DFT code can't add it with our PAW files that hold 4f electrons in the core."], "caution": "Some of these results are doubtful; see the notes after them.", "structure": {"cell": {"a": 3.909, "c": 18.727}, "sites": [["Nd", "3a", 0, 0, 0], ["Pa", "3b", 0, 0, 0.5], ["O", "6c", 0, 0, 0.1332], ["O", "6c", 0, 0, 0.384]], "relaxed_in": "r²SCAN", "starting_structure": "a calculated one from the Alexandria database"}, "values": {"electron_mass_mₑ": 3.2, "electron_masses_by_direction_mₑ": {"in the ab plane": 2.9, "along c": 4.4}, "electron_density_of_states_mass_mₑ": 6.3, "effective_density_of_conduction_states_at_300_K_per_cm3": 3.9e+20, "conduction_bottom_at": "zone-boundary point k = (0.5, 0, 0.5)", "distance_to_the_next_conduction_band_eV": 0.03, "hole_mass_mₑ": 1.9, "hole_masses_by_direction_mₑ": {"in the ab plane": 2.2, "along c": 1.4}, "hole_density_of_states_mass_mₑ": 6.2, "effective_density_of_valence_states_at_300_K_per_cm3": 3.9e+20, "valence_top_at": "near k = (0.24, 0, 0.91)", "distance_to_the_next_valence_band_eV": 0.11}, "ground_state": {"method": "r²SCAN", "program": "our DFT code", "energy_above_hull_meV_per_atom": 0, "magnetic_order_without_4f_moments": "none"}, "notes_on_the_results": {"notes": ["The remaining notes are on the crystal's structure and ground state.", "The ground state's band edges weren't searched for again with spin–orbit coupling, so its gap with that may be too wide."], "on_the_method": {"known_error": "We have no test on bands as narrow as its electrons', whose masses depend strongly on the functional, and whose real carriers often hop as small polarons."}}, "run_times": {"this_property": ["Our DFT code, r²SCAN single point with band energies, 6 runs (6 atoms, 108 k-points): from 8 s (bands at 1 k-point) to 22 s (bands at 320 k-points) on 4 vCPUs (Intel Xeon), summing to 94 s.", "BoltzTraP2, band interpolation and Boltzmann transport (6 atoms, 6 bands, 525 irreducible k-points): 15 s on 4 vCPUs (Intel Xeon).", "Together these used 7.3 vCPU-minutes."]}}